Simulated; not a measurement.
{"formula": "NiPt4Cu", "space_group": "P4/mmm", "property": "magnetic moments under pressure", "method": {"name": "r²SCAN, from cells of slightly less and more volume with the shape and atoms relaxed, at 0 K", "program": "dft", "known_error": "In our tests of r²SCAN on three strongly magnetic metals, the net moment's fall with pressure was within 12% of the measured one in two of them, but three times too small in YFe₂, and in 29 crystals whose d ln m/d ln V was 1 or more, another meta-GGA found no magnetic order in half, and typically differed by a factor of two in the rest."}, "notes": ["The values leave out spin–orbit coupling.", "The remaining notes are on the crystal's structure and ground state.", "r²SCAN can give a metal moments that are too large, or that the real one lacks, and can choose the wrong order."], "structure": {"cell": {"a": 2.741, "c": 11.15}, "sites": [["Ni", "1a", 0, 0, 0], ["Pt", "2g", 0, 0, 0.3392], ["Pt", "2h", 0.5, 0.5, 0.1551], ["Cu", "1d", 0.5, 0.5, 0.5]], "relaxed_in": "r²SCAN", "starting_structure": "a calculated one from the Alexandria database"}, "values": {"log_moment_slope_with_log_volume": 0.45, "hydrostatic_bulk_modulus_GPa": 239}, "ground_state": {"method": "r²SCAN", "program": "dft", "energy_above_hull_meV_per_atom": 16, "magnetic_order": "ferromagnetic"}, "notes_on_the_results": {"notes": ["With 2% less and more volume (steps of 0.02 in ln V), and the shape and atoms relaxed, in the same magnetic order, the pressure changes by +5.03 and −4.52 GPa, which is a bulk modulus of 239 GPa. Each 1% of volume changes a by 0.27% and c by 0.45%.", "The integral of the spin density's size, which is 0.38 μB per atom, changes by −0.99% when squeezed and by +0.82% when stretched, so d ln m/d ln V is 0.45. The net moment changes by −0.014 and +0.010 μB per formula unit."]}, "run_times": {"this_property": ["r²SCAN relaxation in a fixed cell, 7 runs (6 atoms, 972 k-points, spin-polarised): from 7 s (1 step) to 17 s (3 steps) on 16 vCPUs, summing to 88 s."]}}